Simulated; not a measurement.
{"material": "amorphous SiO₂/largely crystalline HfO₂ with an oxide layer of 50% Ba and 50% La", "family": "dipole layers between amorphous silica and largely crystalline hafnia", "design": {"dopant": "Ba", "codopant": "La", "share": 50}, "added_cations_1e14_per_cm2": {"Ba": 3.63, "La": 3.63}, "method": "Learned potentials made this structure. NEP89 quenched the two films, and PET-MAD relaxed them, and then, with every mass set to 25 u, melted the middle of the stack at 5000 K, held it at 3200 K for 4.5 ps, cooled it to 1400 K in 9 ps and then to 100 K, and relaxed it. r²SCAN at 500 eV (PAW, Γ point, dipole correction) then relaxed it for up to 12 steps, towards 0.12 eV/Å. Atoms tagged 0 stayed where the potentials put them, and those tagged 2 moved as one body. The undoped stacks' and crystalline oxides' values were calculated beforehand in the DFT code, with the same PAW files. A threshold shift is the vacuum step of a blank, which is the same stack with a layer of HfO₂, less this stack's.", "check_against_measurements": "This method missed its check: for six elements, differences between mean shifts were 0.32 V off, where 0.25 was allowed and predicting no change gives 0.44. That supports a large change's direction, and not its size. The other quantities are unchecked. No measured shift was compared for Ba.", "limits": "There is no silicon channel, gate metal or fixed charge, and the layer was put at the interface by hand. The potentials have no explicit long-range electrostatics. PET-MAD's energies favour large dipoles more than r²SCAN's do, so it probably exaggerates differences between layers. The slab's free faces can set its gap. The melt's height is fixed by an assumed volume for each oxide, which the added thickness mostly repeats.", "note": "This is one small glass. Its step scatters from glass to glass by 0.6 to 1.2 V, depending on the layer, so only the mean of many is a prediction. A state's shares are as the DFT code divides it among the atoms, and another division would give other shares.", "zero_of_the_shifts": "The blank only adds HfO₂ to HfO₂, which should shift nothing, yet its vacuum step lies 0.26 ± 0.05 V from that of the stack with no layer, for an unknown cause. So the zero of these shifts is unsure by about that much, and those from the blank were mostly more negative than the measured ones.", "threshold_shift_of_all_cells_V": {"mean": -1.017, "standard_error": 0.071, "cells": 128, "mean_from_the_stack_with_no_layer": -0.752}, "r2SCAN": {"vacuum_step_hafnia_less_silica_eV": -0.929, "slab_gap_eV": 4.024, "highest_filled_state_shares": {"O": 0.94, "Si": 0.01, "Hf": 0.02, "La": 0.02, "Ba": 0.01}, "lowest_empty_state_shares": {"O": 0.43, "Si": 0.0, "Hf": 0.53, "La": 0.03, "Ba": 0.0}, "threshold_shift_V": -0.162, "largest_force_left_eV_per_angstrom": 0.043, "dopants": {"Ba": {"effective_coordination_number": 5.99, "oxygen_bond_angstrom": 2.727, "share_of_its_oxygens_on_Si": 0.73, "share_of_its_oxygens_on_Hf": 0.5}, "La": {"effective_coordination_number": 6.1, "oxygen_bond_angstrom": 2.466, "share_of_its_oxygens_on_Si": 0.39, "share_of_its_oxygens_on_Hf": 0.82}}, "Si_O_Si_bridges": 39, "oxygens_on_one_Si": 18, "O_O_bonds": 0}, "structure_from_the_learned_potentials": {"cell_angstrom": [10.5, 10.5, 30.0], "elements": "O O O Si O O Si Si O O O O O O Si O O Si Si O O O Si O O Si Si Si Si O O O Si Si O O O O O O O O O Si O Si O O O O O O Si Si Si O Si O Si O Si O O Si O Si Si O O O O O O O Hf Hf O O O Hf O O O Hf O Hf Hf O O O O Hf O Hf O O Hf O Hf O Hf O O Hf O Hf O O O O O O Hf O O O O Hf Hf Hf O O O O O Hf O Hf O O O Hf Hf Hf O O Hf O Hf O O O O O O La La La O Ba Ba O O O O Ba O La O Ba O O", "tags": "010101000100110001111001111100000010100001110011001100111000000011110011212111122111122221111111211112222122122221112211222111121211211221221121111111111111111111", "positions_angstrom": [[1.491, 1.993, 9.06], [1.428, 5.648, 11.597], [9.067, 2.102, 5.554], [6.586, 9.088, 10.998], [9.126, 8.83, 7.712], [0.132, 7.86, 14.752], [10.117, 4.784, 8.436], [3.852, 3.66, 6.723], [1.049, 8.034, 7.779], [5.171, 8.538, 10.39], [8.272, 7.332, 5.712], [5.706, 0.946, 8.281], [7.308, 2.035, 10.112], [0.548, 10.032, 9.288], [5.2, 6.271, 7.338], [8.322, 10.027, 5.517], [3.523, 3.583, 8.283], [1.462, 0.661, 9.997], [8.342, 1.852, 15.977], [10.358, 3.842, 12.768], [9.772, 8.752, 12.405], [2.605, 4.09, 5.811], [10.39, 8.672, 8.714], [0.924, 10.277, 13.87], [9.376, 6.148, 11.998], [4.338, 5.254, 13.609], [2.757, 7.93, 17.579], [10.451, 4.977, 11.621], [1.323, 4.971, 6.185], [8.034, 4.657, 5.908], [4.728, 7.453, 6.332], [4.507, 6.543, 8.785], [7.152, 0.854, 9.032], [3.943, 8.838, 6.628], [2.737, 7.606, 10.394], [4.949, 4.838, 6.633], [10.091, 4.598, 10.049], [9.481, 3.463, 7.732], [6.614, 1.457, 5.835], [8.233, 0.871, 7.813], [0.058, 4.29, 5.446], [7.339, 9.938, 9.817], [6.929, 2.138, 16.772], [3.998, 7.958, 9.46], [1.112, 4.947, 7.814], [1.286, 8.006, 6.166], [0.894, 0.973, 11.456], [3.156, 0.76, 10.01], [4.82, 10.1, 6.201], [6.773, 6.34, 7.599], [3.475, 3.166, 10.854], [9.973, 7.757, 9.981], [9.26, 3.594, 6.115], [5.319, 1.043, 6.691], [3.008, 2.467, 9.489], [9.04, 5.304, 15.457], [0.562, 8.787, 13.479], [9.29, 6.03, 7.796], [9.034, 8.709, 6.087], [0.013, 8.662, 5.438], [8.076, 6.075, 6.715], [2.578, 8.879, 5.777], [1.52, 6.485, 5.688], [8.101, 0.973, 6.19], [7.567, 7.762, 11.159], [2.435, 6.872, 11.81], [9.16, 7.625, 11.383], [1.851, 8.026, 12.785], [3.565, 8.89, 8.207], [4.25, 2.17, 6.295], [6.486, 9.866, 12.365], [9.539, 6.641, 18.94], [6.824, 5.505, 23.856], [1.296, 7.104, 17.6], [4.112, 5.742, 23.956], [0.399, 8.356, 19.181], [9.812, 8.812, 17.412], [2.789, 0.942, 20.464], [0.988, 4.82, 16.22], [4.228, 1.839, 23.995], [8.136, 0.39, 23.998], [1.223, 7.188, 20.598], [7.21, 3.842, 20.65], [8.185, 10.115, 20.097], [1.031, 2.316, 18.72], [6.893, 7.432, 23.169], [1.33, 3.698, 22.386], [5.19, 7.455, 24.389], [10.41, 3.622, 23.975], [7.328, 9.012, 18.774], [2.236, 9.136, 18.642], [2.78, 3.71, 15.994], [6.431, 6.375, 19.788], [9.889, 6.986, 16.301], [8.435, 1.306, 21.592], [8.308, 2.654, 14.525], [9.486, 9.212, 23.791], [3.207, 4.415, 17.963], [6.491, 2.578, 18.949], [10.226, 10.146, 19.938], [9.967, 2.077, 19.824], [7.952, 8.19, 24.562], [8.239, 6.315, 22.025], [9.102, 5.242, 23.549], [5.619, 2.088, 22.562], [3.093, 2.427, 19.196], [2.642, 2.248, 22.913], [4.822, 5.529, 22.141], [6.31, 0.366, 20.52], [2.258, 5.154, 23.393], [2.907, 0.131, 24.155], [8.411, 9.146, 22.08], [6.314, 4.01, 22.407], [4.949, 1.373, 18.477], [4.793, 3.513, 19.911], [9.476, 3.968, 19.595], [10.185, 6.902, 24.035], [4.101, 9.069, 23.625], [10.219, 3.747, 14.956], [7.694, 9.285, 16.842], [4.559, 3.789, 24.47], [5.42, 0.15, 24.115], [7.947, 3.429, 23.454], [9.639, 2.6, 16.597], [2.122, 3.87, 20.541], [8.221, 5.632, 20.113], [3.146, 9.42, 21.894], [9.313, 1.934, 23.332], [4.797, 3.288, 15.757], [0.134, 0.484, 23.943], [5.916, 10.018, 16.271], [4.86, 1.321, 16.258], [6.756, 0.249, 22.49], [4.903, 5.349, 19.011], [8.641, 0.278, 15.806], [2.805, 7.482, 23.851], [1.615, 0.352, 22.422], [3.075, 8.626, 16.211], [1.222, 6.959, 22.644], [5.726, 8.903, 22.222], [0.31, 1.956, 21.747], [10.461, 5.229, 21.984], [0.764, 8.928, 22.758], [8.266, 1.359, 18.958], [6.324, 4.407, 17.969], [0.984, 5.008, 18.85], [2.538, 1.868, 12.963], [6.677, 4.683, 15.451], [5.653, 4.463, 13.08], [1.019, 0.279, 16.395], [8.764, 1.026, 12.273], [4.858, 6.095, 14.902], [7.915, 7.516, 16.082], [3.005, 1.904, 17.055], [3.074, 4.293, 13.977], [4.67, 8.784, 14.231], [3.939, 0.843, 14.556], [4.325, 9.645, 19.97], [3.909, 7.116, 18.429], [5.885, 4.199, 10.584], [1.404, 2.554, 14.921], [3.844, 6.344, 12.434]]}, "structure_after_r2SCAN": {"cell_angstrom": [10.5, 10.5, 30.0], "elements": "O O O Si O O Si Si O O O O O O Si O O Si Si O O O Si O O Si Si Si Si O O O Si Si O O O O O O O O O Si O Si O O O O O O Si Si Si O Si O Si O Si O O Si O Si Si O O O O O O O Hf Hf O O O Hf O O O Hf O Hf Hf O O O O Hf O Hf O O Hf O Hf O Hf O O Hf O Hf O O O O O O Hf O O O O Hf Hf Hf O O O O O Hf O Hf O O O Hf Hf Hf O O Hf O Hf O O O O O O La La La O Ba Ba O O O O Ba O La O Ba O O", "tags": "010101000100110001111001111100000010100001110011001100111000000011110011212111122111122221111111211112222122122221112211222111121211211221221121111111111111111111", "positions_angstrom": [[1.491, 1.993, 9.06], [1.362, 5.677, 11.522], [9.067, 2.102, 5.554], [6.555, 9.068, 10.936], [9.126, 8.83, 7.712], [0.017, 7.832, 14.611], [10.117, 4.784, 8.436], [3.852, 3.66, 6.723], [1.049, 8.034, 7.779], [5.095, 8.546, 10.417], [8.272, 7.332, 5.712], [5.706, 0.946, 8.281], [7.31, 2.012, 10.12], [0.545, 10.032, 9.266], [5.2, 6.271, 7.338], [8.322, 10.027, 5.517], [3.523, 3.583, 8.283], [1.433, 0.663, 9.986], [8.208, 1.891, 15.707], [10.303, 3.859, 12.696], [9.642, 8.768, 12.321], [2.605, 4.09, 5.811], [10.39, 8.672, 8.714], [0.745, 10.3, 13.759], [9.308, 6.152, 11.958], [4.247, 5.325, 13.446], [2.675, 8.026, 17.3], [10.396, 5.002, 11.578], [1.323, 4.971, 6.185], [8.034, 4.657, 5.908], [4.728, 7.453, 6.332], [4.507, 6.543, 8.785], [7.152, 0.854, 9.032], [3.943, 8.838, 6.628], [2.638, 7.632, 10.29], [4.949, 4.838, 6.633], [10.044, 4.585, 10.029], [9.481, 3.463, 7.732], [6.614, 1.457, 5.835], [8.233, 0.871, 7.813], [0.058, 4.29, 5.446], [7.293, 9.9, 9.741], [6.819, 2.175, 16.527], [3.964, 7.95, 9.451], [1.112, 4.947, 7.814], [1.286, 8.006, 6.166], [0.809, 1.006, 11.403], [3.129, 0.775, 10.054], [4.82, 10.1, 6.201], [6.773, 6.34, 7.599], [3.481, 3.198, 10.819], [9.956, 7.737, 9.954], [9.26, 3.594, 6.115], [5.319, 1.043, 6.691], [3.0, 2.469, 9.483], [8.942, 5.308, 15.414], [0.438, 8.798, 13.386], [9.29, 6.03, 7.796], [9.034, 8.709, 6.087], [0.013, 8.662, 5.438], [8.076, 6.075, 6.715], [2.578, 8.879, 5.777], [1.52, 6.485, 5.688], [8.101, 0.973, 6.19], [7.495, 7.715, 11.048], [2.337, 6.927, 11.714], [9.08, 7.616, 11.318], [1.734, 8.084, 12.662], [3.565, 8.89, 8.207], [4.25, 2.17, 6.295], [6.511, 9.85, 12.301], [9.441, 6.731, 18.498], [6.708, 5.638, 23.482], [1.199, 7.247, 17.294], [3.996, 5.875, 23.582], [0.314, 8.497, 18.859], [9.634, 8.969, 17.167], [2.662, 1.047, 20.142], [0.934, 4.855, 16.042], [4.112, 1.973, 23.621], [8.02, 0.524, 23.624], [1.094, 7.277, 20.237], [7.163, 3.943, 20.315], [8.108, 10.23, 19.747], [0.985, 2.479, 18.402], [6.777, 7.566, 22.796], [1.214, 3.831, 22.013], [5.074, 7.588, 24.015], [10.294, 3.756, 23.601], [7.146, 9.137, 18.488], [2.145, 9.251, 18.345], [2.731, 3.787, 15.757], [6.395, 6.455, 19.443], [9.691, 7.038, 16.176], [8.341, 1.425, 21.222], [8.18, 2.789, 14.324], [9.37, 9.346, 23.417], [3.188, 4.491, 17.693], [6.402, 2.61, 18.688], [10.163, 10.282, 19.626], [9.892, 2.192, 19.438], [7.836, 8.324, 24.188], [8.123, 6.448, 21.651], [8.986, 5.375, 23.176], [5.503, 2.222, 22.188], [3.028, 2.528, 18.908], [2.526, 2.382, 22.54], [4.706, 5.662, 21.767], [6.234, 0.558, 20.145], [2.142, 5.288, 23.019], [2.791, 0.264, 23.781], [8.295, 9.279, 21.707], [6.198, 4.144, 22.034], [4.828, 1.447, 18.205], [4.739, 3.578, 19.69], [9.404, 4.072, 19.198], [10.069, 7.035, 23.662], [3.985, 9.202, 23.251], [10.146, 3.789, 14.835], [7.555, 9.354, 16.549], [4.443, 3.923, 24.096], [5.304, 0.283, 23.742], [7.831, 3.562, 23.08], [9.549, 2.526, 16.366], [2.097, 4.016, 20.224], [8.177, 5.712, 19.763], [3.031, 9.525, 21.524], [9.197, 2.067, 22.958], [4.724, 3.303, 15.454], [0.018, 0.618, 23.569], [5.777, 10.064, 16.026], [4.759, 1.367, 15.992], [6.64, 0.382, 22.116], [4.818, 5.419, 18.793], [8.439, 0.326, 15.399], [2.689, 7.616, 23.477], [1.499, 0.486, 22.048], [3.014, 8.735, 15.948], [1.106, 7.093, 22.27], [5.61, 9.037, 21.848], [0.199, 2.106, 21.368], [10.318, 5.341, 21.575], [0.648, 9.062, 22.384], [8.202, 1.433, 18.593], [6.195, 4.45, 17.707], [0.952, 5.139, 18.557], [2.485, 1.928, 12.81], [6.591, 4.775, 15.265], [5.6, 4.609, 12.916], [0.923, 0.378, 16.194], [8.738, 0.974, 12.307], [4.683, 6.125, 14.79], [7.741, 7.569, 15.824], [2.929, 1.971, 16.78], [2.984, 4.346, 13.736], [4.606, 8.799, 14.001], [3.863, 0.844, 14.297], [4.264, 9.752, 19.618], [3.793, 7.208, 18.188], [5.894, 4.178, 10.493], [1.327, 2.614, 14.741], [3.767, 6.446, 12.31]]}, "run_times": ["melt and quench of 2 cells with the learned potential PET-MAD, 64 runs (162 atoms): 1,986 to 5,332 s each on 4 vCPUs (AMD EPYC, Intel Xeon).", "r²SCAN relaxation, 128 runs (162 atoms): 138 to 1,000 s each on 16 vCPUs (AMD EPYC, Intel Xeon).", "HSE06 single point, 4 runs (162 atoms): 457 to 751 s each on 16 vCPUs (AMD EPYC)."]}